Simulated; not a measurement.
{"formula": "CaNi4Sn12", "space_group": "Im-3", "property": "Mössbauer parameters", "of": {"nucleus": "119Sn"}, "method": {"name": "r²SCAN", "program": "dft", "known_error": "In our tests its isomer shifts missed 27 measured ones by 0.12 mm/s on average, and its splittings were typically a quarter off, and too large for tin(II)."}, "notes": ["The parameters are for atoms at rest. Velocities are for the γ ray of 23.87 keV. The splitting has the sign of eQVzz, for the excited level's tabulated quadrupole moment Q of −132 mb (Stone, IAEA, INDC(NDS)-0833, 2021).", "The isomer shift is against CaSnO₃ or SnO₂, from the density at the nucleus by a straight line that is fitted to the measured shifts of 27 sites. How well it ranks similar crystals hasn't been tested.", "Spin–orbit coupling is left out, which can move the gradients at and beside Sn. In our tests it moved some heavy elements' by next to nothing, and Bi's in Bi₂Se₃ by over half.", "The remaining notes are on the crystal's structure and ground state.", "r²SCAN puts grey tin, the reference for Sn, about 0.1 eV per atom too far below white tin, the metal (against the real difference in Mehl et al., arXiv:2010.07168). So a metal's formation energy can be about 0.1 eV too high for each Sn atom, as our fit to measured intermetallics also finds, with a wide scatter. That changes its energy above the hull only where elemental Sn is a competing phase."], "values": {"sites": {"Sn": {"isomer_shift_mm_per_s": 2.25, "quadrupole_splitting_mm_per_s": 1.23, "Vzz_1e21_V_per_m2": -14.0, "asymmetry": 0.62, "Vzz_axis": "along ⟨100⟩"}}}, "structure": {"cell": {"a": 9.181}, "sites": [["Ca", "2a", 0, 0, 0], ["Ni", "8c", 0.25, 0.25, 0.25], ["Sn", "24g", 0, 0.1671, 0.3363]], "relaxed_in": "r²SCAN", "starting_structure": "a calculated one from the Alexandria database"}, "ground_state": {"method": "r²SCAN", "program": "dft", "energy_above_hull_meV_per_atom": 51, "magnetic_order": "none"}, "notes_on_the_results": {"notes": ["By Löwdin's projections, Sn's valence shell holds 1.55 s and 2.59 p electrons, of which the p orbital along the axis of Vzz holds 0.95 electrons, and the two across it 0.82 each on average. These counts move charge from anions to cations, so they compare only between sites with like neighbours, and to about 0.03 electron. In our tests an imbalance of under 0.2 electron followed the gradient poorly. In a few test crystals an s electron was worth about +3.6 mm/s of shift, and a p electron −0.4."]}, "run_times": {"this_property": ["r²SCAN single point with electric field gradients (17 atoms, 8×8×8 k-mesh): 21 s on 16 vCPUs (Intel Xeon).", "r²SCAN single point with electric field gradients (17 atoms, 256 k-points): 19 s on 4 vCPUs (AMD EPYC).", "r²SCAN single point (17 atoms, 256 k-points): 28 s on 4 vCPUs (AMD EPYC).", "Together these used 8.7 vCPU-minutes."]}}